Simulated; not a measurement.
{"formula": "Mn3CoAs4", "space_group": "P2/m", "property": "plasma frequency and Fermi velocity", "method": {"name": "r²SCAN", "program": "The DFT code and BoltzTraP2 26.3.1", "known_error": "In our tests on 28 metals, its plasma frequencies missed the measured ones by 13% in the median and were mostly too high, most of all in the magnets Fe and FeSn, at 1.7 and 2.6 times the measured."}, "notes": ["BoltzTraP2 interpolated the bands from 3026 irreducible k-points. The sums over the Fermi surface are at 300 K, without spin–orbit coupling. The plasma frequency is Drude's, unscreened. All electrons are taken to have one mean free path λ, which isn't calculated. Correlations that make electrons heavier are left out.", "These are the figures of the magnetic order that is given, and can change much with that order.", "The remaining notes are on the crystal's structure and ground state.", "r²SCAN puts the magnetic metals Cr, Fe and Co too low in energy beside many of their compounds, so one that has been made can seem unstable, most of all where that element is among its competing phases.", "r²SCAN can give a metal moments that are too large, or that the real one lacks, and can choose the wrong order.", "r²SCAN's large moments on Mn made several metals' volumes over 5% too large in our tests."], "values": {"plasma_frequency_eV": 4.51, "rms_fermi_velocity_1e5_m_per_s": 6.19, "resistivity_times_mean_free_path_1e-16_ohm_m2": 17.3, "lowest_plasma_frequency_eV": 4.26, "highest_plasma_frequency_eV": 4.66, "resistivity_times_mean_free_path_along_best_axis_1e-16_ohm_m2": 16.3, "resistivity_times_mean_free_path_along_worst_axis_1e-16_ohm_m2": 18.8, "spin_polarisation_of_current_percent": 88}, "structure": {"cell": {"a": 5.51, "b": 3.734, "c": 6.432, "beta": 90}, "sites": [["Mn", "1a", 0, 0, 0], ["Mn", "1d", 0.5, 0, 0], ["Mn", "1f", 0, 0.5, 0.5], ["Co", "1h", 0.5, 0.5, 0.5], ["As", "2m", 0.2722, 0, 0.3418], ["As", "2n", 0.2598, 0.5, 0.828]], "relaxed_in": "r²SCAN", "starting_structure": "a calculated one from the Open Quantum Materials Database"}, "ground_state": {"method": "r²SCAN", "program": "dft", "energy_above_hull_meV_per_atom": 33, "magnetic_order": "ferromagnetic"}, "notes_on_the_results": {"notes": ["The plasma frequency is 4.66 eV along b, 4.60 at 4° from c and 4.26 at 4° from the normal to the bc plane, with a root mean square of 4.51.", "The resistivity times λ is 16.3 × 10⁻¹⁶ Ω m² along b, 17.0 at 9° from c and 18.8 at 9° from a, with a harmonic mean of 17.3.", "The mean plasma frequency is 4.37 eV for the majority spin and 1.12 eV for the minority spin, which add in squares. In these sums the two spins have 0.22 and 0.11 states per eV and atom, with root-mean-square velocities of 7.36 and 2.65 × 10⁵ m/s. With one relaxation time, the current's spin polarisation is 88%, in favour of the majority spin.", "The remaining notes are on the crystal's structure and ground state.", "The crystal's relaxation began in space group Pm with 8 atoms in the primitive cell, and ended within 0.03 Å of the higher symmetry of space group P2/m."]}, "run_times": {"this_property": ["r²SCAN single point with band energies, 12 runs (8 atoms, 640 k-points, spin-polarised): from 42 s (bands at 155 k-points) to 66 s (bands at 606 k-points) on 16 vCPUs (AMD EPYC), summing to 11 min.", "BoltzTraP2, band interpolation and Boltzmann transport, 4 runs (8 atoms): from 10 s (10 bands, 155 irreducible k-points) to 59 s (11 bands, 3,026 irreducible k-points) on 4 vCPUs (AMD EPYC), summing to 1.7 min.", "Together these used 3.0 vCPU-hours."]}}